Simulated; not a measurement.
{"formula": "Ce3Tl", "space_group": "Pm-3m", "property": "core-level binding energy in X-ray photoemission", "of": {"line": "Tl 4f7/2"}, "method": {"name": "HSE06 without the valence electrons' spin–orbit coupling, with a core electron lifted to the Fermi level on one atom in a supercell of 32 atoms, and the valence electrons relaxed (ΔSCF)", "program": "dft", "known_error": "In our tests without moments, this calculation in HSE06 put 15 measured lines of elements past Ti too low by 0.4 to 2.8 eV, so only differences between one element's crystals should be set against measurements."}, "notes": ["The spins were started in the crystal's ferromagnetic order.", "The energies are the calculation's own, with no measured line to set their scale. In the supercell, the DFT code's search for a lower state of the electrons was off. Satellites, vibrations and surfaces are left out.", "The remaining notes are on the crystal's structure and ground state.", "r²SCAN leaves the 4f electron of trivalent Ce at the Fermi level, which can make an insulator a metal. A partly filled 4f shell has several states in r²SCAN, and a calculation can end in one that is up to 0.1 eV per atom above the lowest.", "r²SCAN can give a metal moments that are too large, or that the real one lacks, and can choose the wrong order."], "caution": "The crystal's structure or ground state is in some doubt; see the notes after the results.", "values": {"binding_energy_from_the_fermi_level_eV": 115.81, "counted_from": "the Fermi level"}, "structure": {"cell": {"a": 4.906}, "sites": [["Ce", "3c", 0, 0.5, 0.5], ["Tl", "1a", 0, 0, 0]], "relaxed_in": "r²SCAN", "starting_structure": "a measured one from the Crystallography Open Database"}, "ground_state": {"method": "r²SCAN", "program": "dft", "energy_above_hull_meV_per_atom": 0, "magnetic_order": "ferromagnetic", "kind_of_order_is_decided_in_this_method": false}, "notes_on_the_results": {"notes": ["The same calculation in plain r²SCAN gives 116.98 eV. Part of that difference is the core's own, and alike in all of the element's crystals.", "The remaining notes are on the crystal's structure and ground state.", "Its volume ends 6% smaller than in the measured structure from which it began, which is beyond the usual error.", "The magnetic order is undecided, since the states that were compared may fill their orbitals differently."]}, "run_times": {"this_property": ["HSE06 single point (4 atoms, 256 k-points, spin-polarised): 1.9 min on 16 vCPUs (AMD EPYC).", "HSE06 ΔSCF core-level binding energy from a ground state and a core-hole run (32 atoms, 32 k-points, spin-polarised): 79 min on 32 vCPUs (AMD EPYC).", "r²SCAN single point (4 atoms, 256 k-points, spin-polarised): 21 s on 4 vCPUs (AMD EPYC).", "r²SCAN ΔSCF core-level binding energy from a ground state and a core-hole run (32 atoms, 32 k-points, spin-polarised): 8.8 min on 16 vCPUs (AMD EPYC).", "Together these used 45 vCPU-hours."]}}